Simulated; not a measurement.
{"step": "MoCl5* → MoCl4* + Cl*", "covered_by": "Zn*, 16 in the cell, or 14.3 a nm²", "face": "Mo(110)", "about": "Part of a network of reactions for the thermal atomic layer deposition of Mo on itself. The slab was cut from the crystal at rev-vdW-DF2's lattice (a = 3.149 Å), and is 6.7 Å thick, with its lowest 50% of atoms held. In rev-vdW-DF2's tests of this slab with Cl, CO and an adatom, a finer k-mesh than the energies' moved an energy of adsorption by up to 0.03 eV (1.5%), a wider cell (where the site was the same) by 0.02 eV (0.8%), and more held layers by 0.02 eV (0.9%), where the percentages are of those energies' mean size. ", "method": "Plane-wave PAW DFT in our DFT code. rev-vdW-DF2 made the structures and vibrations, from starts that learned potentials proposed, and r²SCAN+rVV10, optB88-vdW and RPBE are single points on those structures. optB88-vdW is close kin to rev-vdW-DF2, so their agreement shows little. RPBE has no dispersion, so it binds large fragments too weakly, to the slab and to each other. A star marks what is adsorbed. Energies are electronic, with no zero-point energy unless they say so. PET-MAD ran with D3 dispersion. The slab is Mo64, with its lowest 32 atoms held, in a cell of 1.12 nm² by 27.5 Å, with a dipole correction. Its k-mesh is 2×2 shifted for structures and 3×3 for energies, which are extrapolated from a Gaussian smearing of 0.2 eV. Each energy had a search for lower electronic states. rev-vdW-DF2's also tested for a magnet, and the other methods have spin only where it found one. In a bond or a structure the slab's atoms are marked (s) and the layer's (l), and z is from the slab's highest atom under the layer alone. Atoms count as bonded within 1.22 times the sum of their covalent radii plus 0.1 Å, and hollows of different stacking aren't told apart. Wavenumbers are with the slab held still, so by the reduced mass the stretch of a bond to one of its atoms is too low, by up to about half where that atom is much the lighter. The layer is held still too, so the stretch of a heavy atom's bond to one of its light atoms can be several times too low. The layer serves as the surface. Its atoms stay near their places in the lowest arrangement found in which all touch the slab, and none of the slab's moves by over about 1.8 Å. Each energy is taken against that layer alone. Whatever the equation names is added to the whole layer. Whether such a layer would form, or last at a process's temperature, isn't tested here. Each reactant and product is at its lowest found, in a cell of its own with the whole layer.", "the_layer_alone_in_rev-vdW-DF2": {"copies_by_their_bonds": {"Zn to 4 Mo": 16}, "contacts_of_bonding_length_between_copies": {"Zn–Zn": 32}}, "search": "The learned potential PET-MAD began 18 scans and 40 guesses with the bonds half made, and refined the lowest. DFT tried 3 of its lowest paths, and a lower one may exist. Moves between sites are taken to be faster than the step.", "known_errors": ["Against 15 barriers of small molecules on Ru, Rh, Ir and NiAl, derived from measurements (three are those of functionals that match molecular beams, one of them RPBE), the mean absolute error was 0.41 eV (46% of the mean size) in rev-vdW-DF2, 0.50 (55%) in r²SCAN+rVV10, 0.35 (39%) in optB88-vdW and 0.16 (18%) in RPBE. On average rev-vdW-DF2 put the 7 from the gas 0.56 eV (77%) too low, the 5 splittings on the surface 0.29 eV (31%) too low and the 3 recombinations 0.28 eV (22%) too high. In rev-vdW-DF2, 29 differences between them of over 0.2 eV (0.87 on average) were 58% off, and 86% had the right sign. So rev-vdW-DF2 missed our pass mark (0.2 eV and 25%, with differences under 50% off and 85% right in sign). RPBE met it. Trends between faces are barely tested. No measured case had a halogen, a precursor or a large ligand, or was on Mo or a silicide.", "In all 26 whole reactions that were checked against tabulated enthalpies (of metal halides, carbonyls and RuO₄), all four methods put the way from the gaseous precursor to the film too far uphill, by a mean 1.6 to 1.9 eV a molecule (47% to 57% of the mean size). Their spread doesn't show this error, and how it's shared among the steps is unknown.", "That check is of clean faces. Among spectators only two values were checked, water's binding among O on Ru and CO's barrier to burning among O on Rh (with 0.44 of a layer, against the measured 0.5), and the mean absolute error was 0.18 eV (20% of the mean size) in rev-vdW-DF2, 0.33 (37%) in r²SCAN+rVV10, 0.18 (21%) in optB88-vdW and 0.27 (30%) in RPBE. These are too few for a pass.", "A lower arrangement may exist. A fragment that is no step's reactant has seldom had such a start.", "Of 161 random states and tops on covered faces, a search twice as long from another seed found one lower by over 0.1 eV for 29 (18%), by 1.12 eV at most, and only a higher one for 25. It found one for 1 of the 2 that had none.", "In 14 random cases with no spin in the narrower cells, VASP's r²SCAN+rVV10 gave the saddles' heights over their two ends within 0.008 eV of this program's on average (1.0% of their mean size), and 0.04 eV at worst."], "outcome": "The top is a saddle that was converged on DFT's forces, with a negative curvature along its mode. DFT relaxations from its two sides gave the structures before and after it. Those could stop at 0.05 eV/Å, so either may be a shelf and no true minimum.", "top_above_the_reactants_eV": {"covered": {"rev-vdW-DF2": 0.15, "r²SCAN+rVV10": 0.26, "optB88-vdW": 0.12, "RPBE": 0.22, "range": "0.14 eV, 75% of their mean size (0.14 eV without RPBE)"}}, "top_above_the_free_molecule_eV": {"covered": {"rev-vdW-DF2": -2.6, "r²SCAN+rVV10": -3.59, "optB88-vdW": -2.75, "RPBE": -1.06, "range": "2.53 eV, 101% of their mean size (0.99 eV without RPBE)", "signs": "agree"}}, "rates": {"about": "By transition-state theory, at kT/h over the highest in free energy of the top and the two sides, with no tunnelling, diffusion or count of equivalent paths. Where two fragments meet, a constant is per site, and is to be multiplied by both coverages. The adsorbate's atoms vibrate harmonically on a rigid slab, with imaginary modes and those under 50 cm⁻¹ raised to that, which understates the entropy of what is loosely bound. They leave out the layer's own vibrations and the entropy of its arrangements. The products apart have no energy here, so no rise to them is counted.", "°C": [200, 300, 400], "forward": {"rev-vdW-DF2_zero_point_change_to_the_top_eV": -0.01, "rev-vdW-DF2_prefactor_over_the_top_at_300_°C_per_s": "3.5e+12", "log10_rate_constant_per_s": {"rev-vdW-DF2": [11.0, 11.3, 11.5], "r²SCAN+rVV10": [9.9, 10.4, 10.7], "optB88-vdW": [11.3, 11.5, 11.7], "RPBE": [10.3, 10.7, 11.0], "range": [1.4, 1.1, 1.0], "range_without_RPBE": [1.4, 1.1, 1.0]}}, "from_the_gas": {"about": "Of an ideal gas that is trapped at every collision, and then either leaves or takes this step, on 15 sites a nm².", "collisions_per_site_and_s_at_10_Pa": [4900.0, 4400.0, 4100.0], "log10_chance_per_collision": {"rev-vdW-DF2": [0.0, 0.0, 0.0], "r²SCAN+rVV10": [0.0, 0.0, 0.0], "optB88-vdW": [0.0, 0.0, 0.0], "RPBE": [0.0, 0.0, 0.0], "range": [0.0, 0.0, 0.0], "range_without_RPBE": [0.0, 0.0, 0.0]}}}, "in_rev-vdW-DF2": {"apart": {"MoCl5*": "Mo to 2 Zn; Cl to 1 Zn (×4)", "MoCl4*": "Mo to 1 Zn; Cl to 1 Zn (×4)"}, "along_the_path": {"before": {"eV_against_the_top_on_the_structures_mesh": -0.13, "parting_Mo1–Cl2_Å": 2.6, "bonded": "Mo to 1 Zn; Cl to 2 Zn (×2); Cl to 1 Zn (×2)"}, "top": {"eV_against_the_top_on_the_structures_mesh": 0.0, "parting_Mo1–Cl2_Å": 3.31, "bonded": "Mo to 2 Zn; Cl to 2 Zn (×2); Cl to 1 Zn (×2)"}, "after": {"eV_against_the_top_on_the_structures_mesh": -0.26, "parting_Mo1–Cl2_Å": 4.6, "bonded": "Mo to 2 Zn; Cl to 3 Zn; Cl to 1 Zn (×3)"}}, "at_the_top": {"bonds_to_the_slab_Å": {"Mo1–Zn(l)": [2.61, 3.14], "Cl2–Zn(l)": [2.42, 2.42], "Cl3–Zn(l)": [2.43], "Cl4–Zn(l)": [2.48, 2.75], "Cl6–Zn(l)": [2.48]}, "own_bonds_Å": {"Mo1–Cl3": 2.41, "Mo1–Cl4": 2.53, "Mo1–Cl5": 2.28, "Mo1–Cl6": 2.34}, "bader_charge_e": -1.39, "bader_charges_e": {"Mo1": 1.31, "Cl2": -0.57, "Cl3": -0.56, "Cl4": -0.58, "Cl5": -0.47, "Cl6": -0.53}, "work_function_eV": {"the_layer_alone": 4.59, "with_it": 5.34}, "moment_of_the_cell_μB": 2.05, "wavenumbers_cm-1": "65i 34 42 53 78 89 108 121 125 129 143 168 188 213 219 275 312 381", "structure_Å": "Mo1 0.00 0.00 4.62; Cl2 3.08 1.11 4.17; Cl3 -0.16 2.41 4.68; Cl4 0.09 -2.51 4.37; Cl5 1.13 -0.31 6.58; Cl6 -2.33 -0.20 4.64; Zn(l) -1.96 -0.17 2.18; Zn(l) 0.77 -0.17 2.13; Zn(l) 3.52 -0.26 2.22; Zn(l) 2.71 2.47 2.21; Zn(l) -0.10 2.41 2.25; Zn(l) -1.06 -2.85 2.20; Zn(l) 1.75 -2.73 2.20"}}, "notes": ["The clean face's top is no saddle.", "Where a top lies below the reactants or the products, the barrier is only the rise to the higher of those."], "doubts": ["Some of these results are doubtful; see the notes after them."], "notes_on_the_results": {"doubts": ["In rev-vdW-DF2 2 of 4 starts of MoCl5* on the clean face didn't stay as they were. The lowest of those became MoCl* + 4 Cl*, 1.61 eV below the given state, which may be short-lived.", "On PET-MAD 62 of 64 starts of MoCl5* on the clean face broke up, so it may split as it lands. Its state is only the lowest that stayed whole.", "In rev-vdW-DF2 4 of 5 starts of MoCl4* on the clean face didn't stay as they were. The lowest of those became MoCl2* + 2 Cl*, 0.98 eV below the given state, which may be short-lived.", "On PET-MAD 63 of 64 starts of MoCl4* on the clean face broke up, so it may split as it lands. Its state is only the lowest that stayed whole."]}, "run_times": ["a search for a fragment's layers with the learned potential PET-MAD (89 atoms): 1,170 s on 16 vCPUs (AMD EPYC).", "anneals by molecular dynamics, and relaxations with a learned potential, and not DFT (80 atoms): 114 s on one shared H100.", "relaxations with a learned potential, and not DFT (80 atoms): 1 s on one shared H100.", "rev-vdW-DF2 relaxation of a slab in our DFT code (80 atoms): 41 s on 16 vCPUs (AMD EPYC).", "rev-vdW-DF2 single point on a slab in our DFT code, with a search for lower electronic states, 4 runs (80 to 86 atoms): 30 to 950 s each on 16 vCPUs (AMD EPYC, Intel Xeon).", "a search for a fragment's poses with the learned potential PET-MAD (86 atoms): 850 s on 16 vCPUs (AMD EPYC).", "a search for a step's saddles with the learned potential PET-MAD (86 atoms): 1,255 s on 16 vCPUs (Intel Xeon).", "rev-vdW-DF2 search for a saddle and its ends in our DFT code, with the learned potential PET-MAD choosing the steps (86 atoms): 2,020 s on 16 vCPUs (AMD EPYC).", "r²SCAN+rVV10 single point on a slab in our DFT code, with a search for lower electronic states, 2 runs (80 to 86 atoms): 274 to 597 s each on 16 vCPUs (AMD EPYC, Intel Xeon).", "optB88-vdW single point on a slab in our DFT code, with a search for lower electronic states, 2 runs (80 to 86 atoms): 66 to 1,320 s each on 16 vCPUs (AMD EPYC, Intel Xeon).", "RPBE single point on a slab in our DFT code, with a search for lower electronic states, 2 runs (80 to 86 atoms): 69 to 328 s each on 16 vCPUs (AMD EPYC).", "rev-vdW-DF2 force constants of an adsorbate by finite differences in our DFT code (86 atoms): 1,537 s on 16 vCPUs (Intel Xeon)."]}